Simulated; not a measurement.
{"formula": "Ca2ZnF6", "space_group": "P2_1/c", "property": "Bader charges", "method": {"name": "r²SCAN, with Bader's analysis of the density", "program": "our DFT code", "known_error": "In our tests on over 100 crystals, our DFT code's and VASP's mean charges of an element differed by 0.01 e in the median, and by about 0.3 e at most, in perchlorates, where our DFT code's match a calculation with all the electrons."}, "notes": ["A Bader charge is not an oxidation state: in a salt it's usually smaller, and in an alloy it also counts how the atoms share the space.", "Our own script averages the atoms' charges, and gives any maximum of the density on a bond between two like atoms of a non-metal or metalloid to those atoms.", "The remaining notes are on the crystal's structure and ground state.", "The gap of a halide in r²SCAN is typically 25 to 35% too narrow, by our tests."], "values": {"mean_charges_e": {"Ca": 1.7, "Zn": 1.48, "F": -0.81}, "mean_basin_volumes_Å3": {"Ca": 11.8, "Zn": 8.3, "F": 15.2}}, "structure": {"cell": {"a": 5.456, "b": 5.793, "c": 8.961, "beta": 119.14}, "sites": [["Ca", "4e", 0.3095, 0.0907, 0.767], ["Zn", "2a", 0, 0, 0], ["F", "4e", 0.0593, 0.083, 0.2282], ["F", "4e", 0.2621, 0.7176, 0.0989], ["F", "4e", 0.355, 0.1728, 0.0538]], "relaxed_in": "r²SCAN", "starting_structure": "a calculated one from the Alexandria database"}, "ground_state": {"method": "r²SCAN", "program": "our DFT code", "energy_above_hull_meV_per_atom": 76, "magnetic_order": "none"}, "run_times": {"this_property": ["Our DFT code, r²SCAN single point with Bader charges (18 atoms, 168 k-points): 9 s on 16 vCPUs (AMD EPYC)."]}}